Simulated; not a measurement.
{"formula": "La2Pd3CuGa4", "space_group": "P-4m2", "property": "optical response and colour of a metal", "method": {"name": "r²SCAN", "program": "dft", "known_error": "In our tests on 21 metals, its reflectance near 633 nm missed the measured one by 4 percentage points in the median, but by 19 to 28 in copper, TiN and AuAl₂, and in an earlier test by 38 in VN."}, "notes": ["The spectrum is that of independent particles, without local fields or spin–orbit coupling. The free electrons' damping isn't calculated, but taken as 0.1 eV. The transitions between bands are smeared by 0.1 eV, and their lifetimes, which would smooth peaks and dips, are left out.", "A reflectance is a flat surface's at normal incidence, and the colour is that of its mirror reflection in daylight. They and ε are means over polarisations. The film is free-standing and has that mean ε, and the sunlight is AM1.5G. The sphere is far smaller than the wavelength, and a value for a range is a mean over photon energy. The dip is the lowest clear local minimum from 390 to 750 nm, and its place is only rough.", "r²SCAN misplaces the f levels of La, so the transitions from or to them are unreliable.", "The lowest plasmon is taken as the first energy at which ε₁ rises through zero with an ε₂ under 2, or under 5 if that zero is sharp. The strongest peak of energy loss can lie far higher. Over 8 eV ε₁ often grazes zero, so the plasmon can be many eV wide, and another zero could have counted. Its energy hasn't been tested against measurement."], "structure": {"cell": {"a": 4.4, "c": 10.001}, "sites": [["La", "2g", 0, 0.5, 0.2474], ["Pd", "1a", 0, 0, 0], ["Pd", "2g", 0, 0.5, 0.6296], ["Cu", "1b", 0.5, 0.5, 0], ["Ga", "1c", 0.5, 0.5, 0.5], ["Ga", "1d", 0, 0, 0.5], ["Ga", "2g", 0, 0.5, 0.8795]], "relaxed_in": "r²SCAN", "starting_structure": "a calculated one from the Alexandria database"}, "values": {"unscreened_plasma_energy_of_free_electrons_eV": 4.51, "least_unscreened_plasma_energy_over_polarisations_eV": 3.32, "polarisation_of_plasmon_and_onset": "across c", "lowest_plasmon_eV": 12.62, "interband_onset_eV": null, "reflectance_percent": {"450 nm": 48, "550 nm": 60, "633 nm": 67, "650 nm": 67}, "permittivity_at_633_nm": {"ε1": -11, "ε2": 14}, "dip_in_reflectance": {"wavelength_nm": 400, "reflectance_percent": 35}, "interband_ε2": {"0.5 eV": 82, "0.75 eV": 48, "1 eV": 35, "1.25 eV": 26, "1.5 eV": 21, "2 eV": 13, "3 eV": 6.3, "5 eV": 6.5}, "plasmonic_quality_−ε1/ε2_at_633_nm": 0.76, "colour_CIELAB": {"L*": 82, "a*": 1, "b*": 12, "C*": 12}, "sunlight_absorbed_by_an_opaque_piece_percent": 34, "daylight_through_a_10_nm_film_percent": 36, "width_of_hyperbolic_range_eV": 0.0, "absorption_of_a_small_sphere_in_water_um2_per_um3": {"400 to 700 nm": 29, "700 to 1350 nm": 4.8}, "mean_interband_ε2_from_800_to_2500_nm": 39}, "ground_state": {"method": "r²SCAN", "program": "dft", "energy_above_hull_meV_per_atom": 13, "magnetic_order": "none"}, "notes_on_the_results": {"notes": ["The free electrons' plasma energy is 4.51 eV (5.0 across c and 3.3 along c). The plasmon is given for light polarised across c, where the crystal conducts best. That polarisation's ε₁ first rises through zero at 3.15 eV, but with an ε₂ of 6.1 that is too damped to count as a plasmon. The lowest zero that is sharp, or has little loss, is the plasmon at 12.62 eV.", "Up to 8 eV, the mean ε₂ of the transitions between bands has a local peak of 8.7 at 4.4 eV. For light polarised across c, the ε₂ of the transitions between bands is already over 1 at 0.3 eV, the lowest energy that is looked at, so no onset is given. A clear window, in which it stays under 1 just above the plasmon, is looked for only where the plasmon lies under 5 eV.", "At 633 nm, depending on the polarisation, it reflects 66% across c and 69% along c, a contrast of 3 points.", "Between 0.5 and 5 eV, a small sphere of it in water absorbs with its most prominent peak at 2.82 eV, where its cross-section for each volume is 46 μm² per μm³ and ε is −3.0 + 5.8i for the polarisation that absorbs most. By 5 eV that cross-section has risen further, to 73. The sphere's plasmon needs ε₁ near −3.5 and a small ε₂.", "From 2.87 eV to 3.14 eV, ε₁ is negative for one polarisation and positive for another, and that is the widest of several such stretches. But to count as hyperbolic it has to be larger in size than ε₂ in both, and no such range is 0.05 eV wide. Within that stretch it comes nearest at 3.02 eV, where ε is −1.1 + 5.7i across c and 1.6 + 7.9i along c."]}, "run_times": {"this_property": ["r²SCAN single point with independent-particle optics (10 atoms, 294 k-points, 147-point k-mesh for the optics, 174 bands, k·p interpolation between the k-points): 2.0 min on 4 vCPUs (AMD EPYC)."]}}